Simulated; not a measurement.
{"formula": "Ga2SiSe", "space_group": "I-42d", "property": "point defect", "of": {"defect": "Mg on Ga's site"}, "method": {"name": "r²SCAN supercell at one k-point, searched from several starting structures in PBEsol, corrected for its size, and set against HSE06's band edges", "program": "VASP 6.6.1, with our DFT code for the band edges and the permittivity, and pydefect 0.10.1 for the correction", "known_error": "Twenty-four acceptors' levels were 0.26 eV from measured ones on average, and mostly too deep; formation energies were 0.5 eV off for Schottky and Frenkel pairs, nearly all in halides, and a like calculation of neutral oxygen vacancies was 0.8 eV off."}, "notes": ["Charges from +1 to −1 were calculated, in a supercell of 48 atoms whose images lie 10.7 Å apart. There, at one mean-value k-point, away from Γ, VASP relaxed nine defect structures with PBEsol, and then, with r²SCAN, the best at each charge that the defect held. A relaxation stops, often at its first step in the second functional, once it is predicted to gain under 4 meV more in the first or 8 meV in the second, and that gain is counted. One that runs out of steps may have up to 50 meV left. The size correction (after Kumagai and Oba) uses a static permittivity of 14.1 to 14.6 by axis.", "Only the nearest neighbours are listed, so longer bonds may be left out.", "The remaining notes are on the crystal's structure and ground state.", "The gap in r²SCAN is typically 20 to 30% too narrow, by our tests."], "caution": "Some of these results are doubtful; see the notes after them.", "values": {"host_band_gap_eV": 1.75, "stable_charges": [0, -1], "transition_levels": [{"charges": "0/-1", "above_valence_band_eV": 0.36, "below_conduction_band_eV": 1.39}], "formation_energy_with_fermi_level_at_valence_band_top_eV": {"0": 2.19, "-1": 2.55}, "formation_energy_with_fermi_level_in_mid_gap_eV": 1.67, "growth_for_these_energies": {"favours_the_defect": "most", "chemical_potentials_from_elements_at_0_K_eV": {"Mg": -1.56, "Ga": 0.0}, "in_equilibrium_with": ["the phases into which the crystal would decompose, in its place", "solid GaSe from the Materials Project", "solid MgSe from the Materials Project"]}, "unpaired_electrons": {"0": 1, "-1": 0}}, "structure": {"cell": {"a": 5.679, "c": 11.481}, "sites": [["Ga", "8d", 0.2233, 0.25, 0.125], ["Si", "4a", 0, 0, 0], ["Se", "4b", 0, 0, 0.5]], "relaxed_in": "r²SCAN", "starting_structure": "a calculated one from the Alexandria database"}, "ground_state": {"method": "r²SCAN", "program": "our DFT code", "energy_above_hull_meV_per_atom": 37, "magnetic_order": "none"}, "notes_on_the_results": {"notes": ["Aligned by the mean electrostatic potential, HSE06's valence-band top lies 0.19 eV below r²SCAN's, and its conduction-band bottom 0.19 eV above r²SCAN's, whose gap is 1.38 eV with the supercell's settings. Unless it is said below, a deep level stays put while those edges move, so its depth changes by that edge's shift.", "At a charge of 0 the hole has a wide orbital made of the band's own states, so that hole's energy is counted from the valence-band top, and moves with it from r²SCAN to HSE06.", "At a charge of −1, it has 2 Si at 2.54 Å and 2 Se at 2.57 Å, where Ga had 2 Si at 2.38 Å and 2 Se at 2.56 Å, and lies 0.3 Å off the site. At a charge of 0, with one unpaired electron and 47% of the atoms' spin on two Si, it has 2 Se at 2.56 Å and 2 Si at 2.58 to 2.66 Å, where Ga had 2 Si at 2.38 Å and 2 Se at 2.56 Å, and lies 0.3 Å off the site.", "These energies put the crystal 37 meV per atom above its competing phases of other formulas, so it is taken as level with them, which narrows the chemical potentials' range or fixes them.", "The following capture's numbers are only for information, and aren't settled, since a carrier has a wide orbital, which so small a cell confines. At a charge of 0 the defect can capture an electron from the conduction-band bottom, which frees 1.39 eV. The atoms then move, by 1.9 amu^½ Å in mass-weighted distance, and give 0.22 eV to phonons, so the emission peaks at 1.18 eV. Of that relaxation, 0.04 eV is the correction for the cell's size, mostly for the ions' polarisation beyond it. The motion and its forces are only those within the cell. By the forces that set off that motion, the phonons' mean energy is 32 meV, and so the Huang–Rhys factor is 6.8. That makes the band 0.20 eV wide at half its height in the cold, and 0.26 eV at 300 K. The two states' parabolas cross 1.6 eV up, which is the classical barrier to capture without light. Any error in HSE06's gap passes into these energies.", "With the Fermi level at the valence-band top, the formation energy is 2.32 eV at a charge of +1. By these runs that charge is never stable, and in a larger cell the defect may not keep it."]}, "run_times": {"this_property": ["Our DFT code, r²SCAN single point (8 atoms, 75 k-points): 6 s on 4 vCPUs (AMD EPYC).", "Our DFT code, HSE06 single point with band energies (8 atoms, 75 k-points, bands at 2 k-points): 37 s on 16 vCPUs (AMD EPYC).", "Our DFT code, r²SCAN single point with band energies (8 atoms, 5×5×5 k-mesh, bands at 4 k-points): 9 s on 4 vCPUs (AMD EPYC).", "Our DFT code, r²SCAN DFPT Γ-point phonons, permittivity and Born charges with their ground state (8 atoms, 147 k-points, further k-points of its own for the field's response): 42 s on 16 vCPUs (AMD EPYC).", "pydefect, finite-size charge corrections, 10 runs: 1 to 2 s each on 4 vCPUs (AMD EPYC), summing to 19 s.", "Its runs, timed or not, include those on the perfect crystal, and any on an element, but not those behind its hull of competing phases."]}}